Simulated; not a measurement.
{"formula": "HgCd2S3", "space_group": "Cc", "property": "point defect", "of": {"defect": "S vacancy", "site": ["S", "4a", 0.3729, 0.4159, 0.123]}, "method": {"name": "DD-RSH-CAM supercell at one k-point, with the atoms held where r²SCAN+rVV10 left them after a search in PBEsol, and corrected for its size", "program": "VASP 6.6.1, with our DFT code for the band gap and the permittivities, and pydefect 0.10.1 for the correction", "known_error": "Seven anion vacancies' levels were 0.2 eV from measured ones on average."}, "notes": ["Only the nearest neighbours are listed, so longer bonds may be left out.", "The remaining notes are on the crystal's structure and ground state.", "Without spin–orbit coupling, a narrow gap in r²SCAN+rVV10 of a compound of Sb, Te, Hg or Tl can be too wide as well as too narrow."], "caution": "Some of these results are doubtful; see the notes after them.", "values": {"host_band_gap_eV": 1.93, "stable_charges": [2, 0], "further_charges_may_be_stable": true, "transition_levels": [{"charges": "+2/0", "above_valence_band_eV": 1.36, "below_conduction_band_eV": 0.57}]}, "structure": {"cell": {"a": 7.182, "b": 12.436, "c": 7.188, "beta": 109.53}, "sites": [["Hg", "4a", 0, 0.0841, 0], ["Cd", "4a", 0.0001, 0.25, 0.5002], ["Cd", "4a", 0.4985, 0.0829, 0.5002], ["S", "4a", 0.3729, 0.4159, 0.123], ["S", "4a", 0.3739, 0.2483, 0.6266], ["S", "4a", 0.3774, 0.0837, 0.1266]], "relaxed_in": "r²SCAN+rVV10", "starting_structure": "a calculated one from the Alexandria database"}, "ground_state": {"method": "r²SCAN+rVV10", "program": "our DFT code", "energy_above_hull_meV_per_atom": 18, "magnetic_order": "none"}, "notes_on_the_results": {"notes": ["Charges from +2 to 0 were calculated, in a supercell of 48 atoms whose images lie 11.0 Å apart. There, at one mean-value k-point, away from Γ, VASP relaxed ten defect structures with PBEsol, and then, with r²SCAN+rVV10, the best at each charge that the defect held. A relaxation stops, often at its first step in the second functional, once it is predicted to gain under 4 meV more in the first or 8 meV in the second, and that gain is counted. One that runs out of steps may have up to 50 meV left. The size correction (after Kumagai and Oba) uses a static permittivity of 11.8 to 12.6 by axis. Of three sites it is on the one that is lowest at a charge of +2, by 0.24 and 0.25 eV in PBEsol. Its other charges were started only there, and on another site its levels may differ.", "VASP then ran DD-RSH-CAM on two of the defect's structures and on the perfect cell, with the atoms held. Those are the states that were stable in r²SCAN or might become so, and the hybrid hasn't tested any other charge. The valence-band top is the perfect cell's highest level, moved by r²SCAN's step from its k-point to the true top, and the gap of 1.9 eV is DD-RSH-CAM's by our DFT code. These values leave out spin–orbit coupling, which hardly changes the ground state's gap. DD-RSH-CAM's share of exact exchange falls from 100% at short range to 15% at long range, which is the inverse of the crystal's electronic permittivity, and is half way between at 0.4 Å.", "As the Fermi level rises through the gap, the defect's charge goes from +2 to 0. (+2/0) lies 1.36 eV above the valence-band top and 0.57 eV below the conduction-band bottom. It takes more than one electron at once (negative U), and there the charge +1 lies 0.52 eV higher by a hydrogen-like estimate. No negative state was found to be stable in the gap.", "Counting from the valence-band top, the study from r²SCAN+rVV10's energies, in HSE06's gap of 1.5 eV, has (+2/0) at 0.83 eV. That puts (+2/0) 0.69 eV below HSE06's conduction-band bottom.", "At a charge of +2, its 2 nearest Cd (at first 2.53 Å away) move about 0.6 Å outwards, and its 2 nearest Hg (at first 2.55 Å away) move about 0.6 Å outwards. At a charge of 0, one Hg atom nearby moves 1.2 Å towards the site, and then has 3 S at 2.86 Å and 2 Cd at 2.92 Å.", "No run was made at a negative charge, since the search stops where PBEsol shows no level of the defect's own for more electrons, so such a state isn't ruled out."]}, "run_times": {"this_property": ["Our DFT code, r²SCAN DFPT permittivity and Born charges with their ground state (12 atoms, 84 k-points, 288-point k-mesh for the density and further k-points of its own for the field's response): 4.7 min on 16 vCPUs (AMD EPYC).", "Our DFT code, RPA@r²SCAN dielectric matrix at one q-point with its ground state (12 atoms, 3 k-points, 1,262 empty bands, 150 eV screening cutoff): 42 s on 16 vCPUs (AMD EPYC).", "Our DFT code, DD-RSH-CAM single point (12 atoms, 63 k-points): 5.0 min on 16 vCPUs (AMD EPYC).", "Our DFT code, r²SCAN single point, 2 runs (12 atoms): 10 s (32 k-points) and 32 s (135 k-points) on 4 vCPUs (AMD EPYC).", "Our DFT code, r²SCAN single point with band energies (12 atoms, 84 k-points, bands at 150 k-points): 22 s on 16 vCPUs (AMD EPYC).", "Our DFT code, r²SCAN single point with band energies, 2 runs (12 atoms): 18 s (4×4×4 k-mesh, bands at 4 k-points) and 33 s (84 k-points, bands at 5 k-points) on 4 vCPUs (AMD EPYC).", "Our DFT code, HSE06 single point (12 atoms, 63 k-points): 2.4 min on 16 vCPUs (AMD EPYC).", "Our DFT code, r²SCAN DFPT Γ-point phonons, permittivity and Born charges with their ground state (12 atoms, 84 k-points, 288-point k-mesh for the density and further k-points of its own for the field's response): 5.0 min on 16 vCPUs (AMD EPYC).", "pydefect, finite-size charge corrections, 9 runs: 2 s each on 4 vCPUs (AMD EPYC), summing to 18 s.", "Its runs, timed or not, include those on the perfect crystal, and the semilocal search for the defect's structures."]}}